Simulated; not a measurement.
{"formula": "B0.933Mn0.067N", "space_group": "P6_3/mmc", "property": "random alloy", "of": {"alloy": "B1-xMnxN", "x": 0.067}, "method": {"name": "r²SCAN+rVV10 on a special quasirandom cell of 60 atoms, at 0 K and without the entropy of mixing; the gap is HSE06's without spin–orbit coupling, from that cell's highest filled level to its lowest empty one", "program": "The DFT code, and icet 4.0 for the arrangement", "known_error": "In our tests on 44 magnetic insulators of 3d metals, HSE06 missed the measured gap, mostly an edge of absorption, by 0.7 eV on average, and was usually too wide."}, "notes": ["The gap is that of one small arrangement, whose outermost levels may lie on a few atoms, so it can differ in a larger cell.", "In our tests two codes' mixing energies differed by up to 1.3 meV per atom, which here would be 0.04 eV in the interaction parameter.", "The cell's spins were started in the antiferromagnetic order that was found for MnN. No other start was tried, so a lower state may exist, and a real alloy's spins may be disordered. The mixing energy is taken from each end member's own lowest state, which for BN has no moments.", "Without a U, r²SCAN's gap in a compound with moments on an open d shell can be several times too narrow, or missing.", "HSE06 can hold up the moments of an open d shell, and open a false gap in a compound that is really a metal, or make a real gap far too wide.", "r²SCAN+rVV10 can choose the wrong magnetic order for an end member, or give one to a crystal that really has none.", "The cell holds only 2 Mn atoms, so it is a rough stand-in for a random alloy.", "The distances are means over each shared site's 3 nearest atoms in the structure that is given, and leave out any bond that the cell has formed since."], "caution": "Some of these results are doubtful; see the notes after them.", "structure": {"cell": {"a": 2.516, "c": 6.902}, "sites": [[{"B": 0.933, "Mn": 0.067}, "2c", "1/3", "2/3", 0.25], ["N", "2d", "1/3", "2/3", 0.75]], "relaxed_in": "r²SCAN+rVV10", "starting_structure": "one between the relaxed BN and MnN, both begun in the structure of BN, which is a measured one from the Crystallography Open Database"}, "values": {"band_gap_eV": 2.65, "mixing_energy_meV_per_atom": 102.2, "interaction_parameter_eV_per_shared_site": 3.284, "formation_energy_eV_per_atom": -1.255, "net_spin_moment_μB_per_atom": 0.0, "mean_sizes_of_spin_moments_in_atomic_spheres_μB": {"Mn": 2.86}, "density_g_per_cm3": 2.47, "volume_Å3_per_atom": 9.33, "volume_above_vegards_law_percent": 4.3, "mean_lengths_of_the_given_structures_bonds_Å": {"B–N": 1.45, "Mn–N": 1.88}}, "ground_state": {"method": "r²SCAN+rVV10", "program": "dft", "energy_above_hull_meV_per_atom": 104}, "notes_on_the_results": {"notes": ["The cell didn't keep the structure that is given, since its atoms moved up to 1.2 Å from their sites and it was strained by 9%, so its values are those of a distorted form.", "MnN keeps this space group, but differs much from BN in its atoms' places or its cell's shape, and the mixing energy and Vegard's law are taken from that form.", "By a learned potential, BN would distort in this structure and gain 4 meV per atom. Its energy and volume leave that out, while the alloy's cell was free to distort, so the mixing energy may be too low, and the departure from Vegard's law may be the distortion's.", "The structure is the supercell's average, in BN's symmetry, and the atoms lie up to 1.20 Å from its sites. A learned potential took the relaxation's first steps, and DFT finished it.", "The formation energy is relative to α-rhombohedral B, antiferromagnetic δ-Mn (lower in r²SCAN+rVV10 than its usual form) and N₂ molecules."]}, "run_times": {"this_property": ["r²SCAN+rVV10 single point (4 atoms, 324 k-points, spin-polarised): 4 s on 4 vCPUs (Intel Xeon).", "r²SCAN+rVV10 relaxation, 3 runs (4 atoms): from 6 s (324 k-points, 2 steps) to 31 s (324 k-points, 10 steps) on 4 vCPUs (Intel Xeon), summing to 43 s.", "r²SCAN+rVV10 single point with band energies, 3 runs (4 atoms, 324 k-points): from 4 s (bands at 38 k-points) to 5 s (bands at 140 k-points) on 4 vCPUs (Intel Xeon), summing to 13 s.", "The learned potential PET-OMat, first guess at the structure, which DFT may not use (4 atoms): 11 s on 4 vCPUs (AMD EPYC).", "r²SCAN+rVV10 single point, 16 runs (spin-polarised): from 4 s (4 atoms, 294 k-points) to 12 s (8 atoms, 216 k-points, light settings) on 4 vCPUs (AMD EPYC), summing to 2.0 min.", "r²SCAN+rVV10 single point, 7 runs (spin-polarised): from 6 s (16 atoms, 324 k-points, light settings) to 4.9 min (60 atoms, 7×7×7 k-mesh) on 16 vCPUs (AMD EPYC), summing to 6.6 min.", "r²SCAN+rVV10 relaxation, 3 runs (4 atoms, spin-polarised): from 7 s (448 k-points, 4 steps) to 14 s (192 k-points, 14 steps) on 4 vCPUs (AMD EPYC), summing to 35 s.", "r²SCAN+rVV10 relaxation, 6 runs (spin-polarised): from 9 s (8 atoms, 605 k-points, 6 steps) to 93 s (60 atoms, 80 k-points, 3 steps) on 16 vCPUs (AMD EPYC), summing to 2.9 min.", "r²SCAN+rVV10 single point with band energies, 3 runs (spin-polarised): from 11 s (4 atoms, 6,137 k-points, bands at 380 k-points) to 5.0 min (60 atoms, 7×7×7 k-mesh, bands at 83 k-points) on 16 vCPUs (AMD EPYC), summing to 10 min.", "The learned potential PET-OMat, relaxations of the shaken end members, with the choice of their supercell (60 atoms): 89 s on 4 vCPUs (AMD EPYC).", "icet and the learned potential PET-OMat, search for a special quasirandom structure, and its relaxation to start DFT from (60 atoms): 2.8 min on 4 vCPUs (AMD EPYC).", "r²SCAN+rVV10 relaxation, unconverged, 2 runs (60 atoms, 80 k-points, spin-polarised, 6 steps): 3.2 to 3.5 min each on 16 vCPUs (AMD EPYC).", "HSE06 single point with band energies (60 atoms, 3×3×3 k-mesh, bands at 4 k-points, spin-polarised): 2.4 min on 32 vCPUs (AMD EPYC).", "Together these used 8.8 vCPU-hours.", "Its runs, timed or not, include those on its pure end members."]}}